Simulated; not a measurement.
{"material": "amorphous Ge₄₄Te₂₉Se₂₇", "family": "selector and phase-change alloys", "design": {"base": "Ge", "second": "Se", "second_percent": 27, "third": "Te", "third_percent": 29, "fourth": null, "fourth_percent": 0}, "nominal_atomic_percent": {"Ge": 44.0, "Se": 27.0, "Te": 29.0}, "method": "One cell of this glass, which learned potentials quenched from the melt and DFT then relaxed. One cell's values scatter about the glass's. The melts were cooled under a load, which was chosen to bring six trial glasses near their measured densities. So fast a quench leaves more disorder than a real glass has, and the composition may really crystallise or unmix. VASP then calculated the cells in r²SCAN+rVV10 at one k-point, without spin. A cell counts as relaxed if no force is over 0.15 eV/Å. A learned potential proposes how the ions follow a strain or a field, and directions in which it slides are pinned. That can leave one cell's modulus a fifth too high. The moduli are Voigt's averages, an upper bound. Neighbours are counted within 0.4 Å of the sum of their covalent radii but not across four-membered rings, and their means are over the atoms. The mean bond length averages each kind of bond's median. The formation energy is from the elements' crystals and molecules, whose runs had their own cutoff and k-meshes, with no correction. The electrons' responses are plain r²SCAN's. The spectrum is of independent electrons on a finer mesh, with the empty bands raised by HSE06's shift. Tauc's line is fitted where α is 100,000 to 400,000 per cm. The index is at 1550 nm, from that spectrum alone. The index leaves out the defects' absorption, below the Tauc gap or under 0.25 eV in r²SCAN. A nearly gapless cell's index can be a fifth from the others'.", "check_against_measurements": {"summary": "Against measurements on chalcogenide films and glasses, this method's mean error, and its root-mean-square error in a change, were: density 3% low and 4% (32 cases, and 1 with no value); Young's modulus 14% low and 20% (32 cases); index 7% high and 11% (18 cases); dielectric constant κ 4% high and 24% (8 cases, and 2 with no value); Tauc gap 22% low and 29% (27 cases). Over amorphous materials of all sorts, they were 1% high and 2% for 50 bond lengths, and 1% high and 13% for 53 coordination numbers. Between like materials the Tauc gap did no better than predicting no change. There were too few cases to judge dielectric constant κ. No formation energy or thermal conductivity was compared.", "properties": {"density": {"bar": "met", "least_change_taken_as_resolved": "10%"}, "Young's modulus": {"bar": "missed, with an error in a change of 20%, against a bar of 13% and 44% for predicting no change", "least_change_taken_as_resolved": "22%"}, "refractive index": {"bar": "missed, with an error in a change of 11%, against a bar of 3.5% and 22% for predicting no change", "least_change_taken_as_resolved": "13%"}, "mean bond length": {"bar": "missed, with an error in a change of 2.7% among films, against a bar of 2% and 22% for predicting no change", "least_change_taken_as_resolved": "4%"}, "mean coordination number": {"bar": "missed, with an error in a change of 13% (15% among films), against a bar of 10% and 69% for predicting no change", "least_change_taken_as_resolved": "17%"}}, "failed": {"Tauc gap, between like materials": "an error in a change of 29%, against a bar of 9% and 24% for predicting no change"}}, "atoms_in_the_cell": {"Ge": 44, "Se": 27, "Te": 29}, "density_g_per_cm3": 5.054, "youngs_modulus_gpa": 23.846, "mean_coordination": 2.84, "mean_bond_length_angstrom": 2.62, "formation_energy_ev_per_atom": -0.034, "static_dielectric_constant": 22.964, "refractive_index": 3.914, "tauc_gap_ev": 0.64, "bulk_modulus_gpa": 17.431, "shear_modulus_gpa": 9.373, "electronic_dielectric_constant": 12.808, "hse06_gap_between_levels_at_gamma_ev": 0.758, "failures": [], "structure_from_the_learned_potential": {"cubic_cell_side_angstrom": 14.303, "positions_angstrom": {"Ge": [[13.629, 13.992, 3.915], [13.113, 10.642, 8.563], [5.424, 0.597, 1.965], [11.946, 12.838, 13.213], [1.534, 4.861, 6.11], [3.559, 11.266, 10.897], [12.752, 3.5, 8.827], [5.817, 9.853, 1.609], [6.195, 4.77, 3.754], [9.381, 10.194, 7.315], [6.835, 13.282, 4.787], [4.232, 12.092, 7.015], [13.133, 14.058, 0.668], [8.044, 6.261, 7.26], [6.21, 9.121, 8.544], [8.675, 5.351, 1.684], [8.738, 12.003, 2.023], [0.211, 11.842, 10.278], [6.976, 2.583, 8.655], [9.853, 1.546, 0.172], [10.096, 1.928, 8.12], [7.677, 13.925, 7.13], [2.614, 3.585, 9.229], [8.349, 6.953, 14.122], [2.057, 0.985, 1.379], [4.259, 2.252, 12.686], [12.819, 9.866, 1.55], [6.041, 8.801, 12.36], [13.32, 2.948, 1.827], [11.379, 13.144, 8.773], [4.678, 1.934, 5.908], [12.159, 6.966, 8.473], [9.937, 8.944, 3.669], [11.683, 4.969, 12.66], [1.332, 4.66, 12.78], [3.108, 6.339, 4.264], [0.698, 9.001, 2.589], [0.015, 7.765, 11.542], [5.139, 13.539, 13.159], [1.782, 10.63, 5.025], [12.561, 10.844, 5.903], [11.911, 5.646, 3.068], [5.01, 6.21, 8.607], [4.24, 6.84, 0.46]], "Se": [[5.755, 11.952, 11.537], [13.665, 5.368, 14.021], [11.02, 8.724, 6.006], [11.467, 7.873, 1.83], [3.85, 4.061, 3.609], [5.829, 7.706, 6.641], [12.279, 1.266, 7.521], [2.364, 5.792, 8.306], [2.254, 6.599, 11.86], [6.411, 11.429, 8.11], [5.425, 0.689, 8.019], [10.766, 4.384, 1.154], [3.041, 0.209, 12.534], [6.29, 6.3, 13.055], [0.094, 1.626, 14.162], [11.612, 0.982, 2.025], [4.151, 9.253, 13.993], [9.695, 13.436, 13.533], [2.553, 10.525, 2.766], [3.45, 9.857, 6.442], [10.129, 6.8, 12.484], [6.923, 3.817, 1.591], [0.139, 8.871, 4.95], [6.082, 4.471, 7.206], [0.472, 12.906, 1.892], [12.987, 5.784, 10.633], [5.05, 12.629, 1.019]], "Te": [[6.676, 1.336, 13.131], [0.217, 8.392, 8.791], [3.109, 3.68, 0.279], [4.854, 3.692, 10.559], [4.233, 13.917, 4.333], [7.345, 10.796, 4.145], [9.201, 0.146, 9.807], [12.348, 10.264, 13.261], [13.142, 13.919, 11.13], [1.463, 6.561, 2.086], [13.144, 5.077, 6.616], [10.817, 10.345, 9.779], [7.976, 7.65, 9.709], [0.866, 1.996, 3.691], [4.06, 8.823, 10.067], [11.418, 11.536, 3.067], [2.093, 2.24, 7.015], [10.264, 12.568, 6.258], [5.537, 7.359, 2.867], [11.035, 2.489, 12.166], [9.324, 6.053, 4.112], [2.445, 12.863, 9.171], [10.07, 4.347, 9.016], [1.455, 10.798, 12.387], [8.494, 2.037, 6.114], [0.894, 2.767, 10.981], [8.205, 9.547, 0.167], [0.717, 12.802, 5.935], [8.043, 0.311, 2.821]]}}, "structure_relaxed_by_dft": {"cubic_cell_side_angstrom": 14.368, "positions_angstrom": {"Ge": [[13.544, 14.054, 4.162], [13.179, 10.686, 8.604], [5.431, 0.631, 2.018], [12.078, 12.941, 13.386], [1.611, 4.899, 6.088], [3.615, 11.276, 10.929], [12.894, 3.508, 8.591], [5.867, 9.948, 1.565], [6.163, 4.831, 3.807], [9.36, 10.257, 7.288], [6.868, 13.314, 4.836], [4.115, 12.18, 7.074], [13.229, 14.186, 0.79], [8.079, 6.27, 7.225], [6.274, 9.153, 8.54], [8.678, 5.346, 1.646], [8.775, 11.878, 2.05], [0.193, 11.842, 10.399], [7.071, 2.556, 8.69], [9.973, 1.615, 0.102], [10.218, 1.93, 7.957], [7.684, 13.93, 7.244], [2.686, 3.649, 9.288], [8.354, 6.921, 14.103], [2.0, 0.878, 1.826], [4.221, 2.319, 12.774], [12.853, 9.846, 1.581], [6.104, 8.916, 12.36], [13.382, 2.989, 1.877], [11.468, 13.141, 8.771], [4.809, 1.879, 5.935], [12.224, 7.03, 8.486], [9.921, 8.918, 3.697], [11.801, 4.984, 12.561], [1.352, 4.757, 12.834], [3.154, 6.417, 4.262], [0.644, 8.979, 2.654], [0.016, 7.802, 11.634], [5.052, 13.614, 13.231], [1.734, 10.659, 5.091], [12.564, 10.852, 5.913], [11.913, 5.66, 3.032], [5.07, 6.25, 8.635], [4.244, 6.886, 0.305]], "Se": [[5.796, 12.021, 11.651], [13.705, 5.433, 14.024], [11.028, 8.739, 6.04], [11.445, 7.901, 1.794], [3.8, 4.091, 3.657], [5.84, 7.698, 6.66], [12.381, 1.406, 7.165], [2.446, 5.838, 8.313], [2.307, 6.697, 11.93], [6.34, 11.469, 8.08], [5.46, 0.683, 8.079], [10.791, 4.384, 1.153], [3.02, 0.286, 12.493], [6.268, 6.369, 13.027], [0.251, 1.624, 0.036], [11.646, 1.065, 2.074], [4.245, 9.394, 13.983], [9.83, 13.536, 13.658], [2.521, 10.463, 2.825], [3.366, 9.916, 6.574], [10.132, 6.726, 12.454], [6.951, 3.767, 1.716], [0.111, 8.866, 5.021], [6.157, 4.471, 7.274], [0.468, 13.054, 2.129], [13.1, 5.799, 10.619], [4.807, 12.771, 1.041]], "Te": [[6.607, 1.338, 13.323], [0.218, 8.437, 8.872], [3.075, 3.783, 0.286], [4.925, 3.683, 10.63], [4.238, 13.948, 4.354], [7.42, 10.785, 4.225], [9.408, 0.226, 9.79], [12.503, 10.354, 13.382], [13.254, 13.965, 11.285], [1.406, 6.544, 2.155], [13.286, 5.28, 6.54], [10.786, 10.496, 9.756], [8.121, 7.698, 9.652], [0.65, 2.071, 3.936], [4.111, 8.841, 10.073], [11.516, 11.538, 3.072], [2.181, 2.269, 7.075], [10.347, 12.642, 6.285], [5.563, 7.384, 2.741], [11.259, 2.445, 12.19], [9.315, 6.113, 4.082], [2.41, 12.932, 9.308], [10.213, 4.349, 8.898], [1.527, 10.722, 12.438], [8.379, 1.989, 6.109], [0.918, 2.873, 11.034], [8.265, 9.529, 0.148], [0.762, 12.869, 6.054], [8.08, 0.121, 2.757]]}}, "run_times": ["melt and quench on a learned NEP in LAMMPS, and an anneal on PET-MAD-S 1.6, 6 runs (100 atoms): 809 to 1,395 s each on 4 vCPUs (AMD EPYC).", "r²SCAN+rVV10 relaxation in VASP, 6 runs (100 atoms): 418 to 1,923 s each on 16 vCPUs (AMD EPYC).", "r²SCAN response to a field in VASP, 4 runs (100 atoms): 2,069 to 4,781 s each on 16 vCPUs (AMD EPYC).", "r²SCAN+rVV10 force constants in VASP, 4 runs (100 atoms): 441 to 720 s each on 16 vCPUs (AMD EPYC, Intel Xeon).", "r²SCAN+rVV10 elastic constants in VASP, 6 runs (100 atoms): 700 to 1,293 s each on 16 vCPUs (AMD EPYC).", "HSE06 levels in VASP, 4 runs (100 atoms): 196 to 257 s each on 16 vCPUs (AMD EPYC, Intel Xeon).", "r²SCAN optical spectrum in VASP, 4 runs (100 atoms): 615 to 1,130 s each on 16 vCPUs (AMD EPYC)."]}